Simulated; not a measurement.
{"formula": "CeYTh2Se4", "space_group": "P2/m", "property": "magnetic ground state among collinear orders", "method": {"name": "r²SCAN+rVV10", "program": "dft", "known_error": "On compounds of Ce, Yb and the actinides in our tests, it told rightly whether a magnet has a net moment or is an antiferromagnet in 29 of 41, and gave moments to 30 of 43 that have no magnetic order. Its competing phases and elements may have used any of our builds. Put on one zero, their energies agreed within 0.13 meV per atom in nine of ten, but about one magnetic run in fifty ended in another state."}, "notes": ["The moments are spins alone, and a site's is that within a sphere whose radius is about 0.4 of its atom's shortest bond.", "The values with spin–orbit coupling rest on a further run, with no atom moved and the spins started along c. All the others leave it out. A small change in Ce's spin doesn't show that the coupling matters little.", "r²SCAN leaves the 4f electron of trivalent Ce at the Fermi level, which can make an insulator a metal. A partly filled 4f shell has several states in r²SCAN, and a calculation can end in one that is up to 0.1 eV per atom above the lowest.", "r²SCAN+rVV10 can give a metal moments that are too large, or that the real one lacks, and can choose the wrong order.", "The moment on Ce is the spin alone, without the orbital moment, which opposes the spin and is usually larger."], "caution": "Some of these results are doubtful; see the notes after them.", "values": {"magnetic_order": "antiferromagnetic", "kind_of_order_is_decided_in_this_method": true, "net_moment_μB_per_formula_unit": 0.0, "site_moments_μB": {"Ce": [0.99, -0.99]}, "with_spin_orbit": {"sizes_of_spin_moments_μB": {"Ce": 0.94}}, "without_it_on_the_same_k_points": {"sizes_of_spin_moments_μB": {"Ce": 0.96}}, "list_of_orders": [{"order": "the ground state's order (spins opposed in all of the Ce–Ce pairs at 4.10 Å, none at 7.17 Å and all at 7.33 Å)", "energy_meV_per_magnetic_atom": -21}, {"order": "spins opposed in none of the Ce–Ce pairs at 4.10 Å, none at 7.17 Å and all at 7.33 Å", "energy_meV_per_magnetic_atom": -18.1}, {"order": "spins opposed in none of the Ce–Ce pairs at 4.10 Å, all at 7.17 Å and all at 7.33 Å", "energy_meV_per_magnetic_atom": -17.9}, {"order": "spins opposed in all of the Ce–Ce pairs at 4.10 Å, none at 7.17 Å and none at 7.33 Å", "energy_meV_per_magnetic_atom": -6.5}, {"order": "parallel spins", "energy_meV_per_magnetic_atom": 0}]}, "structure": {"cell": {"a": 7.112, "b": 4.081, "c": 7.421, "beta": 108.37}, "sites": [["Ce", "1a", 0, 0, 0], ["Y", "1e", 0.5, 0.5, 0], ["Th", "1f", 0, 0.5, 0.5], ["Th", "1g", 0.5, 0, 0.5], ["Se", "2m", 0.2607, 0, 0.7621], ["Se", "2n", 0.2552, 0.5, 0.2428]], "relaxed_in": "r²SCAN+rVV10", "starting_structure": "a calculated one from the Alexandria database"}, "ground_state": {"method": "r²SCAN+rVV10", "program": "dft", "energy_above_hull_meV_per_atom": 25}, "notes_on_the_results": {"notes": ["By their coarse meshes of k-points, the list's energies can be several meV off.", "Spins are opposed in all of the Ce–Ce pairs at 4.08 Å. The spins form alternating (011) layers, 3.5 Å apart.", "This is the lowest state found from nine collinear starts. The list's distances and energies, per Ce, are from rougher runs with fewer k-points, on the structure to which parallel spins first relaxed. With the two compared states relaxed and with the full k-points, this state lies 7.0 meV per Ce below parallel spins. The list leaves out further states, from −2.5 up."]}}